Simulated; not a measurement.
{"formula": "Ba4Bi2O", "space_group": "P2_1/m", "property": "band gap under pressure", "method": {"name": "r²SCAN+rVV10, from cells of slightly less and more volume with the shape and atoms relaxed, at 0 K", "program": "dft", "known_error": "In our tests of r²SCAN on nine mostly stiff crystals without moments, the gap's dE/d ln V was on average 1.0 eV from the measured one and its dE/dP 7 meV per GPa, though a soft crystal's error per GPa can be many times that."}, "notes": ["The remaining notes are on the crystal's structure and ground state.", "The ground state's two gaps alone don't show whether spin–orbit coupling has inverted the bands.", "Without spin–orbit coupling, the gap in r²SCAN+rVV10 of a compound of Pb, Bi or Po can be far wider than the real one, as it is in PbTe and Bi₂Te₃.", "With spin–orbit coupling a gap in r²SCAN+rVV10 is usually too narrow, unless the bands are inverted, so it needn't be nearer the real one than the gap without."], "caution": "Some of these results are doubtful; see the notes after them.", "structure": {"cell": {"a": 7.297, "b": 7.651, "c": 10.478, "beta": 111.38}, "sites": [["Ba", "2e", 0.0863, 0.25, 0.3512], ["Ba", "2e", 0.1312, 0.25, 0.9513], ["Ba", "4f", 0.4808, 0.5025, 0.731], ["Bi", "2e", 0.7009, 0.25, 0.0391], ["Bi", "2e", 0.8061, 0.25, 0.5858], ["O", "2e", 0.2983, 0.25, 0.2117]], "relaxed_in": "r²SCAN+rVV10", "starting_structure": "a calculated one from the Alexandria database"}, "values": {"gap_slope_with_pressure_meV_per_GPa": 200, "gap_slope_with_log_volume_eV": -4.16, "least_direct_gap_slope_with_log_volume_eV": -4.16, "hydrostatic_bulk_modulus_GPa": 20.9}, "ground_state": {"method": "r²SCAN+rVV10", "program": "dft", "energy_above_hull_meV_per_atom": 51, "band_gap_eV": 0.98, "band_gap_with_spin_orbit_eV": 0.58, "magnetic_order": "none"}, "notes_on_the_results": {"notes": ["With 2% less and more volume (steps of 0.02 in ln V), and the shape and atoms relaxed, the pressure changes by +0.44 and −0.40 GPa, which is a bulk modulus of 20.9 GPa. Each 1% of volume changes a by 0.54%, b by 0.35% and c by 0.01%, and the angles too.", "The r²SCAN+rVV10 gap changes by +84 meV when squeezed and by −82 meV when stretched, so dE/d ln V is −4.16 eV and dE/dP is 199.6 meV per GPa.", "The gap stays direct, so the least direct gap has nearly the same slope.", "Spin–orbit coupling may invert the bands, and these values, which leave it out, could then be far off.", "The remaining notes are on the crystal's structure and ground state.", "The crystal lies 51 meV per atom above another structure of this formula, one from the Materials Project in space group I4mm."]}, "run_times": {"this_property": ["r²SCAN+rVV10 relaxation in a fixed cell, 9 runs (14 atoms, 72 k-points): from 14 s (1 step) to 32 s (5 steps) on 16 vCPUs (AMD EPYC), summing to 3.5 min.", "r²SCAN+rVV10 single point with band energies, 3 runs (14 atoms, bands at 32 k-points): from 10 s (24 k-points) to 18 s (54 k-points) on 16 vCPUs (AMD EPYC), summing to 45 s.", "Together these used 69 vCPU-minutes."]}}